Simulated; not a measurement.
{"formula": "CrCoPt6", "space_group": "P4/mmm", "property": "relaxed structure and formation energy", "method": {"name": "r²SCAN", "program": "our DFT code", "known_error": "On magnetic metals in our tests, it missed measured formation enthalpies by 0.08 eV per atom and volumes by 2% on average. Its competing phases and elements may have used any of our builds. Put on one zero, their energies agreed within 0.13 meV per atom in nine of ten, but about one magnetic run in fifty ended in another state."}, "notes": ["A learned potential took the relaxation's first steps, and DFT finished it. No distortion of lower symmetry was looked for, except any that an order of spins or orbitals brings, so the crystal may be unstable against one.", "The values with spin–orbit coupling rest on a further run, with no atom moved and the spins started along c. All the others leave it out. In our tests on six compounds, our DFT code and VASP differed by 0.01 eV per atom on average in the coupling's effect on the formation energy.", "The hull is built from a list of measured and predicted phases of these elements, in the same method. Most of those were relaxed by a learned potential and then loosely by DFT, which in a few left the potential's cell as it was.", "In our tests the cohesive energies of 22 transition metals missed by 0.4 eV per atom on average, and a compound carries its elements' errors in proportion.", "The states at the Fermi level are averaged over about 0.1 eV.", "A label such as Pt1 counts that element's sites, in the structure's order.", "The formation energy is relative to antiferromagnetic bcc Cr, ferromagnetic fcc Co (lower in r²SCAN than its usual form) and fcc Pt.", "Our list of phases has no other structure of this formula, so none was compared.", "r²SCAN puts the magnetic metals Cr, Fe and Co too low in energy beside many of their compounds, so one that has been made can seem unstable, most of all where that element is among its competing phases. In our tests, the formation energies of CoSb, Co₂P, Zr₂Co, HfCo₂, FeGe, FeSi and Cr₃Si lay about 0.1 to 0.2 eV per atom above measured ones, but those of Pt's alloys with Cr or Fe (CrPt₃, FePt, FePt₃ and Fe₃Pt) lay about as far below.", "r²SCAN can give a metal moments that are too large, or that the real one lacks, and can choose the wrong order."], "structure": {"cell": {"a": 3.879, "c": 7.789}, "sites": [["Cr", "1a", 0, 0, 0], ["Co", "1b", 0, 0, 0.5], ["Pt", "1c", 0.5, 0.5, 0], ["Pt", "1d", 0.5, 0.5, 0.5], ["Pt", "4i", 0, 0.5, 0.2529]], "relaxed_in": "r²SCAN", "before_relaxation": {"source": "a calculated one, made by putting other elements into a structure from the Materials Project or the Crystallography Open Database and relaxing it with the learned potential PET-OMat", "space_group": "P4/mmm", "cell": {"a": 3.898, "c": 7.753}, "sites": [["Cr", "1a", 0, 0, 0], ["Co", "1b", 0, 0, 0.5], ["Pt", "1c", 0.5, 0.5, 0], ["Pt", "1d", 0.5, 0.5, 0.5], ["Pt", "4i", 0, 0.5, 0.2505]]}}, "values": {"formation_energy_eV_per_atom": -0.231, "energy_above_hull_meV_per_atom": 1, "cohesive_energy_eV_per_atom": 5.52, "band_gap_eV": 0.0, "states_at_fermi_level_per_eV_per_atom": 1.2, "unenhanced_sommerfeld_coefficient_mJ_per_K2_per_mol_of_atoms": 2.83, "density_g_per_cm3": 18.16, "volume_Å3_per_atom": 14.65, "magnetic_order": "antiferromagnetic", "kind_of_order_is_decided_in_this_method": true, "net_moment_μB_per_formula_unit": 0.0, "formation_energy_with_spin_orbit_eV_per_atom": -0.215, "band_gap_with_spin_orbit_eV": 0.0, "states_at_fermi_level_with_spin_orbit_per_eV_per_atom": 1.18, "dimensions_of_bonding": 3, "is_polar": false, "nearest_neighbours_Å": {"Co–Pt": 2.73, "Pt–Pt": 2.73, "Cr–Pt": 2.74}, "neighbours": {"Cr": "12 Pt (4 at 2.74 and 8 at 2.76 Å) [cuboctahedron]", "Co": "12 Pt (8 at 2.73 and 4 at 2.74 Å) [cuboctahedron]", "Pt1": "4 Cr at 2.74 Å and 8 Pt at 2.76 Å [cuboctahedron]", "Pt2": "8 Pt at 2.73 Å and 4 Co at 2.74 Å [cuboctahedron]", "Pt3": "2 Co at 2.73 Å, 8 Pt (2 at 2.73, 4 at 2.74 and 2 at 2.76 Å) and 2 Cr at 2.76 Å [cuboctahedron]"}, "shortest_distances_of_other_pairs_Å": {"Cr–Cr": 3.88, "Co–Co": 3.88, "Cr–Co": 3.89}, "lowest_mixture_of_other_formulas": [{"formula": "CrPt3", "space_group": "Pm-3m", "share_of_atoms": 0.5, "formation_energy_eV_per_atom": -0.334, "structure_is_from": "the Materials Project"}, {"formula": "Co2Pt7", "space_group": "Fmmm", "share_of_atoms": 0.375, "formation_energy_eV_per_atom": -0.123, "structure_is_by_analogy": true}, {"formula": "CoPt2", "space_group": "I4/mmm", "share_of_atoms": 0.125, "formation_energy_eV_per_atom": -0.152, "structure_is_from": "Alexandria"}], "energy_above_that_mixture_meV_per_atom": 1}, "run_times": {"relaxation_and_ground_state": ["The learned potential PET-OMat, first guess at the structure, which DFT may not use (8 atoms): 8 s on 4 vCPUs (AMD EPYC).", "Our DFT code, r²SCAN single point, 10 runs (spin-polarised): from 8 s (8 atoms, 72 k-points) to 79 s (32 atoms, 100 k-points, light settings) on 4 vCPUs, summing to 6.1 min.", "Our DFT code, r²SCAN relaxation, 2 runs (8 atoms, spin-polarised): 36 s (384 k-points, 5 steps) and 39 s (810 k-points, 4 steps) on 4 vCPUs (Intel Xeon 6975P-C).", "Our DFT code, r²SCAN single point, 7 runs (spin-polarised): from 14 s (8 atoms, 294 k-points, light settings) to 47 s (16 atoms, 147 k-points, light settings) on 4 vCPUs (AMD EPYC), summing to 3.1 min.", "Our DFT code, r²SCAN single point, 2 runs (16 atoms, spin-polarised): 26 s (150 k-points, light settings) and 29 s (392 k-points) on 16 vCPUs (AMD EPYC).", "Our DFT code, r²SCAN relaxation, 2 runs (spin-polarised, 4 steps): 14 s (8 atoms, 300 k-points) and 24 s (16 atoms, 150 k-points) on 16 vCPUs (AMD EPYC).", "Our DFT code, r²SCAN single point with band energies (16 atoms, 392 k-points, bands at 100 k-points, spin-polarised): 40 s on 16 vCPUs (AMD EPYC).", "Our DFT code, r²SCAN single point with density of states (16 atoms, 72 k-points, 576-point k-mesh for the density of states, spin-polarised): 19 s on 16 vCPUs (AMD EPYC).", "Our DFT code, r²SCAN+SOC single point with density of states (16 atoms, 72 k-points, 576-point k-mesh for the density of states): 62 s on 16 vCPUs (AMD EPYC).", "Together these used 99 vCPU-minutes."]}}